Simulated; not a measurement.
{"formula": "GaAlAs2", "space_group": "P-4m2", "property": "a dopant's or impurity's charge states, levels and formation energy", "of": {"defect": "B on Ga's site"}, "series": ["Guests on Ga's site in GaAlAs2 (P-4m2)", "B on Ga's site in different crystals"], "results": {"r²SCAN": {"method": {"name": "r²SCAN supercell at one k-point, searched from several starting structures in PBEsol, corrected for its size, and set against HSE06's band edges, with the energies of the states that are stable or nearly so from a larger supercell of 96 atoms at four k-points", "program": "VASP 6.6.1 for the supercells and the alignment of the band edges, and our DFT code for the host's permittivities, gap in HSE06 and competing phases, with our own scripts for the search, the relaxations and the size correction", "known_error": "As it's run here, against 16 measured levels of s and p elements on a site (12 in Si or Ge), this method was 0.09 eV off on average, or 7% of the gap (34% at worst), where guessing mid-gap is 31% off. That passed our mark. It gave no value for 2 more. The tests of the method as it's run here weren't blind: the calculation, and our rules for which values count, were refined after results on those cases had been seen, though nothing was fitted to them. Formation energies were checked only for 8 interstitial 3d metals in Si, and were 0.43 eV (16%) from measured ones on average, and mostly too low.", "formation_energies": "They are VASP's, all shifted by under 0.01 eV, which is our DFT code's difference from it on single points at a charge of 0, each with its own elements. That is because VASP's PAW files here are lighter."}, "values": {"host_band_gap_in_HSE06_eV": 1.85, "stable_charges": [0], "transition_levels": [], "formation_energy_with_fermi_level_at_valence_band_top_eV": {"0": 1.14, "-1": 3.55}, "formation_energy_with_fermi_level_in_mid_gap_eV": 1.14, "growth_for_these_energies": {"favours_the_defect": "most", "chemical_potentials_from_elements_at_0_K_eV": {"B": -0.24, "Ga": -0.9}, "in_equilibrium_with": ["elemental As", "solid B₆As from the Materials Project", "solid GaAs from the Materials Project"]}}, "bader_charges": {"method": "Bader's partition of r²SCAN's density in our DFT code, on VASP's structures and spins, in units of e. They are usually much smaller than formal charges.", "by_the_cell's_charge": {"0": {"guest": 0.27, "atom_that_it_replaces": 0.79, "nearest_neighbours": [{"element": "As", "count": 4, "mean_charge": -1.27, "in_the_perfect_crystal": -1.45}]}}}, "second_code": {"method": "Our DFT code repeated the stable states in r²SCAN as single points on VASP's structures and spins, with its own PAW files and its own energies of the elements. It then searched each for a lower electronic state, with the spin free and the atoms held. The structures, the band edges, any change in a larger supercell and any hydrogen-like estimate are taken from the first calculation, so those aren't checked.", "formation_energy_from_the_elements_in_mid_gap": {"VASP_eV": 1.8, "dft_eV": 1.8, "difference_as_percent": 0.2}, "search_by_charge": {"0": "It found no state more than 0.05 eV lower."}}}, "HSE06": {"method": {"name": "HSE06 supercell at one k-point, with the atoms relaxed from where r²SCAN left them after a search in PBEsol, and corrected for its size, with r²SCAN's changes of energy in a larger supercell of 96 atoms at four k-points", "program": "Our DFT code, after the semilocal runs in VASP 6.6.1, with our own scripts for the search, the relaxations and the size correction", "known_error": "As it's run here, against 18 measured levels of s and p elements on a site (13 in Si or Ge), this method was 0.08 eV off on average, or 9% of the gap (36% at worst), and mostly too high, where guessing mid-gap is 32% off. That passed our mark. The tests of the method as it's run here weren't blind: the calculation, and our rules for which values count, were refined after results on those cases had been seen, though nothing was fitted to them."}, "values": {"host_band_gap_eV": 1.85, "stable_charges": [0], "transition_levels": []}}, "DD-RSH-CAM": {"method": {"name": "DD-RSH-CAM supercell at one k-point, with the atoms relaxed from where r²SCAN left them after a search in PBEsol, and corrected for its size, with r²SCAN's changes of energy in a larger supercell of 96 atoms at four k-points", "program": "Our DFT code, after the semilocal runs in VASP 6.6.1, with our own scripts for the search, the relaxations and the size correction", "known_error": "As it's run here, against 16 measured levels of s and p elements on a site (13 in Si or Ge), this method was 0.10 eV off on average, or 10% of the gap (42% at worst), and mostly too high, where guessing mid-gap is 31% off. That passed our mark. It gave no value for 2 more. The tests of the method as it's run here weren't blind: the calculation, and our rules for which values count, were refined after results on those cases had been seen, though nothing was fitted to them."}, "values": {"host_band_gap_eV": 2.01, "stable_charges": [0], "transition_levels": []}}}, "agreement": "The functionals r²SCAN, HSE06 and DD-RSH-CAM agree that this defect stays neutral, with no donor or acceptor level. These results aren't independent: the hybrids start from r²SCAN's structures and spins, or from each other's, and try no other charge, and r²SCAN takes HSE06's band edges.", "formation_energy_from_the_elements_in_mid_gap": {"about": "The guest comes from its element at 0 K, and any atom that it replaces returns to its own, so no compound limits their chemical potentials. The Fermi level is in the middle of HSE06's gap, and each method has its own lowest charge there. The elements have r²SCAN's structures and magnetic orders in each method, but for weak moments and moves worth under 0.05 eV, and any change that r²SCAN found in a larger supercell is added in each. Unless it's noted otherwise, the r²SCAN and rev-vdW-DF2 values are VASP's, shifted by our DFT code's difference from it on single points in r²SCAN. The HSE06 value comes from the same code and supercells as its levels, with no dispersion forces. The rev-vdW-DF2 value comes from single points in VASP on r²SCAN's structures and spins, at each charge within 0.5 eV of the lowest in r²SCAN. HSE06's and rev-vdW-DF2's formation energies haven't been checked against measurements.", "r²SCAN": {"program": "VASP, shifted towards our DFT code", "charge": 0, "energy_eV": 1.8}, "HSE06": {"program": "our DFT code", "charge": 0, "energy_eV": 1.78, "by_charge_with_fermi_level_at_valence_band_top_eV": {"0": 1.78}}, "rev-vdW-DF2": {"program": "VASP, shifted towards our DFT code", "charge": 0, "energy_eV": 1.41}, "agreement": {"on_the_sign": "they agree", "spread_eV": 0.39, "spread_as_percent_of_the_mean_size": 23}}, "explaining_quantities": {"about": "These are for the first supercell, and the charges that came out stable, except those whose energy is only an estimate. Each functional relaxes from the last one's structure, and stops once it's predicted to gain under 8 meV more (16 in r²SCAN, after its first step), so distances may be a few hundredths of an Å off its own minimum, or still the last one's. One k-point can split bonds that should be equal, by as much as 6% for a soft centre in a narrow gap, and so a splitting of that size doesn't show a real distortion. A guest's move off its site may be false too. Orbitals are Kohn–Sham ones at the supercell's one k-point, which misses the band edges, and count from that functional's own valence-band top with no correction for the cell's charge, so they aren't transition levels. The nearest atoms needn't all be bonded.", "host_band_edges_on_r²SCAN's_structure_with_the_mean_potentials_aligned": {"r²SCAN": {"valence_band_top_eV": 0.0, "conduction_band_bottom_eV": 1.45}, "HSE06": {"valence_band_top_eV": -0.2, "conduction_band_bottom_eV": 1.65}}, "host_static_permittivity_in_r²SCAN_principal_values": [11.8, 11.8, 11.8], "r²SCAN": {"moments_and_shares": "within VASP's atomic spheres", "nearest_atoms_of_the_replaced_atom_Å": {"As": [2.46, 2.46, 2.46, 2.46]}, "by_charge": {"0": {"nearest_atoms_Å": {"As": [2.17, 2.17, 2.17, 2.17]}, "guest_off_its_site_Å": 0.01, "largest_move_of_a_host_atom_Å": 0.3, "the_cell's_moment_μB": 0, "highest_filled_orbital": {"eV": -0.12, "percent_on_the_guest": 1}, "lowest_empty_orbital": {"eV": 1.98, "percent_on_the_guest": 5}}}}, "HSE06": {"moments_and_shares": "Hirshfeld's and Voronoi's, in our DFT code", "nearest_atoms_of_the_replaced_atom_Å": {"As": [2.46, 2.46, 2.46, 2.46]}, "by_charge": {"0": {"nearest_atoms_Å": {"As": [2.16, 2.17, 2.17, 2.17]}, "guest_off_its_site_Å": 0.01, "largest_move_of_a_host_atom_Å": 0.3, "the_cell's_moment_μB": 0, "highest_filled_orbital": {"eV": -0.16, "percent_on_the_guest": 1}, "lowest_empty_orbital": {"eV": 2.36, "percent_on_the_guest": 5}}}}, "DD-RSH-CAM": {"moments_and_shares": "Hirshfeld's and Voronoi's, in our DFT code", "nearest_atoms_of_the_replaced_atom_Å": {"As": [2.46, 2.46, 2.47, 2.47]}, "by_charge": {"0": {"nearest_atoms_Å": {"As": [2.16, 2.17, 2.17, 2.17]}, "guest_off_its_site_Å": 0.01, "largest_move_of_a_host_atom_Å": 0.3, "the_cell's_moment_μB": 0, "highest_filled_orbital": {"eV": -0.15, "percent_on_the_guest": 1}, "lowest_empty_orbital": {"eV": 2.45, "percent_on_the_guest": 4}}}}}, "structure": {"host": {"relaxed_in": "r²SCAN", "relaxed_by": "our DFT code", "cell": {"a": 4.014, "c": 5.669}, "sites": [["Ga", "1a", 0, 0, 0], ["Al", "1c", 0.5, 0.5, 0.5], ["As", "2g", 0, 0.5, 0.2507]], "starting_structure": "an ordered model of a disordered alloy, made by putting other elements into a structure from the Materials Project or the Crystallography Open Database and relaxing it with the learned potential PET-OMat"}, "defect_in_r²SCAN": {"supercell_vectors_Å": [[-4.014, -8.028, -5.669], [4.014, -8.028, 5.669], [-8.028, 4.014, 5.669]], "the_16_nearest_atoms_from_the_guest_by_charge_Å": {"0": [["As", -0.01, 1.78, 1.24], ["As", 0.0, -1.78, 1.24], ["As", 1.77, 0.0, -1.27], ["As", -1.77, 0.01, -1.26], ["Al", 1.98, 1.95, 2.77], ["Al", -1.97, -1.97, 2.77], ["Al", 1.98, -1.97, 2.77], ["Al", -1.98, 1.96, 2.77], ["Al", -1.95, 1.99, -2.78], ["Ga", -3.94, 0.01, 0.02], ["Al", -1.95, -1.98, -2.79], ["Al", 1.97, -1.97, -2.78], ["Al", 1.97, 1.97, -2.78], ["Ga", 3.95, -0.01, -0.02], ["Ga", 0.02, 3.96, -0.02], ["Ga", -0.01, -3.96, -0.02]]}}}, "notes": {"on all the methods": ["Charges from +2 to −2 were calculated, in a supercell of 48 atoms whose images lie 10.6 Å apart. There, at one mean-value k-point, away from Γ, VASP relaxed 22 defect structures with PBEsol, and then, with r²SCAN, the best at each charge that the defect held. A relaxation stops, often at its first step in the second functional, once it is predicted to gain under 4 meV more in the first or 8 meV in the second (16 after its first step), and that gain is counted. One that runs out of steps may have up to 50 meV left. The size correction (after Kumagai and Oba) uses a static permittivity of 11.8. Of the structures in PBEsol, 4 began from random distortions, at a charge of 0. Where PBEsol left other forms near the best there, the lowest few were relaxed in r²SCAN too. Last, one in PBEsol began from the best structure of a nearby charge. That stage found no clearly lower state that is counted.", "At a charge of 0, it has 4 As at 2.17 Å, where Ga had 4 As at 2.46 Å.", "An electron that might trap itself beside it wasn't sought.", "Only the nearest neighbours are listed, so longer bonds may be left out.", "Every value leaves out spin–orbit coupling, which in r²SCAN narrows the host's gap by 0.10 eV (7%).", "The host was relaxed with its symmetry kept. On a coarser k-mesh that both codes took, VASP's gap with the supercell's PAW files differs from our DFT code's in HSE06 by −0.003 eV (−0.2%), and in DD-RSH-CAM by −0.003 eV (−0.2%).", "DD-RSH-CAM's share of exact exchange comes from the electronic permittivity in r²SCAN, and wasn't made self-consistent. Fitted to the screening in the random-phase approximation on r²SCAN's bands, its inverse range is 1.20 Å⁻¹.", "The search can still miss a lower structure. In 91 settled defects of a random sample, twelve further random starting structures at each charge that they held lowered the least energy at some Fermi level by over 0.1 eV in 11, in r²SCAN's first supercell. The median of those falls was 0.4 eV (17% of the gap), and the largest 1.9 eV. Counting unstable charges too, 27 of 424 states fell by over 0.1 eV. This record's values include no such further random structures.", "To scale any error here, 0.1 eV is 5.4% of this crystal's gap in HSE06. The tests and other runs of ours that the methods' notes cite mostly used earlier builds of the programs."], "on r²SCAN": ["Aligned by the mean electrostatic potential, HSE06's valence-band top lies 0.20 eV below r²SCAN's, and its conduction-band bottom 0.19 eV above r²SCAN's, whose gap is 1.45 eV with the supercell's settings. Unless it is said below, a deep level stays put while those edges move, so its depth changes by that edge's shift.", "With r²SCAN, VASP also relaxed the states that are stable or nearly so in a larger supercell, of 96 atoms whose images lie 13.9 Å apart, and corrected them likewise. That changed their energies by −0.03 eV at 0. In that cell they and the perfect crystal were last relaxed with four k-points in place of one, which by itself changed their energies by up to 0.01 eV. The results include those changes, while the structures are the first cell's. Any other charge takes the change of the nearest one that was repeated. Counting from the valence-band top, the first cell alone gave no level in the gap.", "The defect is neutral at every Fermi level, with no level in the gap.", "These energies put the crystal 4 meV per atom above its competing phases of other formulas, which is within the functional's error, so it is taken as level with them, which narrows the chemical potentials' range or fixes them.", "With the Fermi level at the valence-band top, the formation energy is 5.97 eV at a charge of −2. By these runs that charge is never stable, and in a larger cell the defect may not keep it.", "At a charge of −1, where it isn't stable, the last carriers may be the band's own, which only so small a cell holds near the defect.", "The chemical potentials rest on energies at 0 K in r²SCAN, by our DFT code, of the elements, the host and any competing phases, each relaxed within its symmetry and searched for lower magnetic states in small cells. Those phases were picked from lists of known and predicted crystals by earlier calculations and learned potentials' estimates, so one may have been missed. Unmeasured cells that seem to be only the host with a little of the guest weren't counted."], "on HSE06": ["Our DFT code then relaxed the perfect cell and three of the defect's structures in HSE06, on the same lattice. The perfect cell's atoms hardly moved. The valence-band top and the gap of 1.85 eV are HSE06's by our DFT code for the crystal's own cell, whose atoms were relaxed likewise, but on a k-mesh and with its symmetry kept. That hardly changed the gap.", "At each structure's end our DFT code searched for a lower electronic state, with the net spin free. The atoms were held in that search, so it can miss a state that is lower only once they have moved. For the states that count it found none more than 0.03 eV lower.", "With r²SCAN, VASP also relaxed the states that are stable or nearly so in a larger supercell, of 96 atoms whose images lie 13.9 Å apart, and corrected them likewise. That changed their energies by −0.03 eV at 0. In that cell they and the perfect crystal were last relaxed with four k-points in place of one, which by itself changed their energies by up to 0.01 eV. HSE06 wasn't run in that cell, and its energies at those charges are given the same changes. Any other charge takes the change of the nearest one that was repeated.", "The defect is neutral at every Fermi level, with no level found in the gap. No positive state was found to be stable in the gap. No negative state was found to be stable in the gap (though the crossing (0/−1) lies only 0.45 eV inside the conduction band).", "Counting from the valence-band top, the study from r²SCAN's energies, in the same gap, has no level in the gap.", "The defect's own relaxation in HSE06 gained 0.00 eV at 0, 0.00 eV at −1 and 0.02 eV at −2."], "on DD-RSH-CAM": ["Our DFT code then relaxed the perfect cell and three of the defect's structures in DD-RSH-CAM, on the same lattice. The perfect cell's atoms moved by up to 0.01 Å, which gained 0.01 eV, and the defect's structures were given the same moves beforehand. The valence-band top and the gap of 2.01 eV are DD-RSH-CAM's by our DFT code for the crystal's own cell, whose atoms were relaxed likewise, but on a k-mesh and with its symmetry kept. That narrowed the gap by 0.01 eV. DD-RSH-CAM's share of exact exchange falls from 100% at short range to 10% at long range, which is the inverse of the crystal's electronic permittivity, and is half way between at 0.4 Å.", "At each structure's end our DFT code searched for a lower electronic state, with the net spin free. The atoms were held in that search, so it can miss a state that is lower only once they have moved. For the states that count it found none more than 0.03 eV lower.", "With r²SCAN, VASP also relaxed the states that are stable or nearly so in a larger supercell, of 96 atoms whose images lie 13.9 Å apart, and corrected them likewise. That changed their energies by −0.03 eV at 0. In that cell they and the perfect crystal were last relaxed with four k-points in place of one, which by itself changed their energies by up to 0.01 eV. DD-RSH-CAM wasn't run in that cell, and its energies at those charges are given the same changes. Any other charge takes the change of the nearest one that was repeated.", "The defect is neutral at every Fermi level, with no level found in the gap. No positive state was found to be stable in the gap. No negative state was found to be stable in the gap (though the crossing (0/−1) lies only 0.32 eV inside the conduction band).", "Counting from the valence-band top, the study from r²SCAN's energies, in HSE06's gap of 1.8 eV, has no level in the gap.", "The defect's own relaxation in DD-RSH-CAM gained 0.01 eV at 0, 0.01 eV at −1 and 0.03 eV at −2."]}, "run_times": ["HSE06 single point, with a search for lower states, in our DFT code (48 atoms): 164 s on 8 vCPUs (Intel Xeon).", "HSE06 relaxation, with a search for lower states, in our DFT code, 4 runs (48 atoms): 97 to 556 s each on 8 vCPUs (AMD EPYC, Intel Xeon).", "HSE06 band edges of the host in our DFT code (4 atoms): 5 s on 16 vCPUs (AMD EPYC).", "HSE06 relaxation of the host's own cell in our DFT code (4 atoms): 9 s on 8 vCPUs (AMD EPYC).", "HSE06 band edges of the host in our DFT code (4 atoms): 15 s on 8 vCPUs (Intel Xeon).", "DD-RSH-CAM single point, with a search for lower states, in our DFT code (48 atoms): 206 s on 8 vCPUs (Intel Xeon).", "DD-RSH-CAM relaxation, with a search for lower states, in our DFT code, 4 runs (48 atoms): 151 to 633 s each on 8 vCPUs (AMD EPYC, Intel Xeon).", "DD-RSH-CAM band edges of the host in our DFT code (4 atoms): 6 s on 16 vCPUs (AMD EPYC).", "DD-RSH-CAM relaxation of the host's own cell in our DFT code (4 atoms): 11 s on 8 vCPUs (AMD EPYC).", "DD-RSH-CAM band edges of the host in our DFT code (4 atoms): 22 s on 8 vCPUs (Intel Xeon).", "HSE06 single point of a reference in our DFT code, 2 runs (4 to 12 atoms): 18 to 23 s each on 8 vCPUs (AMD EPYC).", "r²SCAN single point, with a search for lower states, in our DFT code, 2 runs (48 atoms): 39 to 41 s each on 8 vCPUs (AMD EPYC).", "r²SCAN single point of a reference in our DFT code, 2 runs (4 to 12 atoms): 3 to 4 s each on 8 vCPUs (AMD EPYC)."]}